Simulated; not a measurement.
{"formula": "MnZr6I12", "space_group": "R-3", "property": "magnetic ground state among collinear orders", "method": {"name": "r²SCAN+rVV10", "program": "dft", "known_error": "On insulators without a U in our tests, it told rightly whether a magnet has a net moment or is an antiferromagnet in 124 of 135, missed measured ordered moments by 0.4 μB on average, and gave an order to 9 of 22 that really have none. Its competing phases and elements may have used any of our builds. Put on one zero, their energies agreed within 0.13 meV per atom in nine of ten, but about one magnetic run in fifty ended in another state."}, "notes": ["The moments are spins alone, and a site's is that within a sphere whose radius is about 0.4 of its atom's shortest bond.", "A label such as I2 counts that element's sites, in the structure's order.", "The values leave out spin–orbit coupling."], "caution": "Some of these results are doubtful; see the notes after them.", "structure": {"cell": {"a": 14.802, "c": 10.121}, "sites": [["Mn", "3a", 0, 0, 0], ["Zr", "18f", 0.0428, 0.1495, 0.8596], ["I", "18f", 0.0223, 0.5863, 0.6646], ["I", "18f", 0.0517, 0.1789, 0.3292]], "relaxed_in": "r²SCAN+rVV10", "starting_structure": "a calculated one from the Materials Cloud three-dimensional crystals database, as copied in the data set Massive Atomic Diversity"}, "values": {"magnetic_order": "antiferromagnetic", "kind_of_order_is_decided_in_this_method": true, "net_moment_μB_per_formula_unit": 0.0, "site_moments_μB": {"Mn": [0.12, -0.12], "Zr": [0.06, -0.06], "I2": [0.01, -0.01]}, "list_of_orders": [{"order": "the ground state's order (spins opposed in all of the Mn–Zr pairs at 2.43 Å, all of the Zr–Zr pairs at 4.84 Å, none at 4.86 Å and all at 6.32 Å)", "energy_meV_per_magnetic_atom": -2.5}, {"order": "spins opposed in all of the Mn–Zr pairs at 2.43 Å, 1/3 of the Zr–Zr pairs at 4.84 Å, none at 4.86 Å and 1/3 at 6.32 Å", "energy_meV_per_magnetic_atom": -2.4}, {"order": "parallel spins", "energy_meV_per_magnetic_atom": 0}]}, "ground_state": {"method": "r²SCAN+rVV10", "program": "dft", "energy_above_hull_meV_per_atom": 0}, "notes_on_the_results": {"notes": ["By their coarse meshes of k-points, the list's energies can be several meV off.", "Spins are opposed in all of the Mn–Zr pairs at 2.43 Å and in none of the Zr–Zr pairs at 3.42 Å. The pairs that I bridges at over 140° are Zr–I–Zr at 6.32 Å (171°), all opposed. Each spin is spread over several atoms or lies between them. The spin density's absolute value adds up to 1.13 μB per formula unit, and the moments within atomic spheres, without their signs, to 0.54. The state that counts as parallel spins has a net moment of 0.72 μB per formula unit, though part of that state's own spin density is opposed, so that its absolute value adds up to 0.99.", "This is the lowest state found from 18 collinear starts. The list's distances and energies, per Mn or Zr atom, are from rougher runs with fewer k-points, on the structure relaxed from parallel spins. With the full k-points, and relaxed only where that promised a gain, this state lies 2.9 meV per Mn or Zr atom below parallel spins. Relaxing this order promised next to no gain, so its structure is the one to which the parallel start relaxed. The list leaves out the starts that lost their opposed spins, or that were compared only on other k-points, and some higher states.", "The ground state's band edges weren't searched for again with spin–orbit coupling, so its gap with that may be too wide.", "In r²SCAN+rVV10, a gap as narrow as this crystal's is often half the real one, or less."]}}